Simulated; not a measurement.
{"formula": "Mg2Fe3Sb", "space_group": "R-3m", "property": "relaxed structure and formation energy", "method": {"name": "r²SCAN", "program": "dft", "known_error": "On magnetic metals in our tests, it missed measured formation enthalpies by 0.08 eV per atom and volumes by 2% on average. Its competing phases and elements may have used any of our builds. Put on one zero, their energies agreed within 0.13 meV per atom in nine of ten, but about one magnetic run in fifty ended in another state."}, "notes": ["The values with spin–orbit coupling rest on a further run, with no atom moved and the spins started along c. All the others leave it out.", "The hull is built from a list of measured and predicted phases of these elements, in the same method. Most of those were relaxed by a learned potential and then loosely by DFT, which in a few left the potential's cell as it was.", "In our tests the cohesive energies of 22 transition metals missed by 0.4 eV per atom on average, and a compound carries its elements' errors in proportion.", "The states at the Fermi level are averaged over about 0.1 eV.", "Our list of phases has no other structure of this formula, so none was compared.", "r²SCAN puts the magnetic metals Cr, Fe and Co too low in energy beside many of their compounds, so one that has been made can seem unstable, most of all where that element is among its competing phases. In our tests, the formation energies of CoSb, Co₂P, Zr₂Co, HfCo₂, FeGe, FeSi and Cr₃Si lay about 0.1 to 0.2 eV per atom above measured ones, but those of Pt's alloys with Cr or Fe (CrPt₃, FePt, FePt₃ and Fe₃Pt) lay about as far below.", "r²SCAN can give a metal moments that are too large, or that the real one lacks, and can choose the wrong order."], "values": {"formation_energy_eV_per_atom": 0.069, "energy_above_hull_meV_per_atom": 284, "cohesive_energy_eV_per_atom": 3.26, "band_gap_eV": 0.0, "states_at_fermi_level_per_eV_per_atom": 0.71, "unenhanced_sommerfeld_coefficient_mJ_per_K2_per_mol_of_atoms": 1.67, "density_g_per_cm3": 5.75, "volume_Å3_per_atom": 16.26, "magnetic_order": "antiferromagnetic", "kind_of_order_is_decided_in_this_method": true, "net_moment_μB_per_formula_unit": 0.0, "formation_energy_with_spin_orbit_eV_per_atom": 0.07, "band_gap_with_spin_orbit_eV": 0.0, "states_at_fermi_level_with_spin_orbit_per_eV_per_atom": 0.71, "dimensions_of_bonding": 3, "is_polar": false, "nearest_neighbours_Å": {"Fe–Fe": 2.58, "Fe–Sb": 2.59, "Mg–Fe": 3.0}, "neighbours": {"Mg": "9 Fe (6 at 3.00 and 3 at 3.09 Å), 3 Sb at 3.03 Å and 4 Mg (1 at 3.07 and 3 at 3.20 Å)", "Fe": "4 Fe at 2.58 Å, 2 Sb at 2.59 Å and 6 Mg (4 at 3.00 and 2 at 3.09 Å) [icosahedron]", "Sb": "6 Fe at 2.59 Å and 6 Mg at 3.03 Å [icosahedron]"}, "lowest_mixture_of_other_formulas": [{"formula": "Fe", "share_of_atoms": 0.5}, {"formula": "Mg3Sb2", "space_group": "Ia-3", "share_of_atoms": 0.417, "formation_energy_eV_per_atom": -0.517, "structure_is_from": "the Materials Project"}, {"formula": "Mg", "share_of_atoms": 0.083}], "energy_above_that_mixture_meV_per_atom": 284}, "structure": {"cell": {"a": 5.152, "c": 12.735}, "sites": [["Mg", "6c", 0, 0, 0.3793], ["Fe", "9d", 0.5, 0, 0.5], ["Sb", "3a", 0, 0, 0]], "relaxed_in": "r²SCAN", "before_relaxation": {"source": "a guess, made by putting other elements into a structure that a learned potential had relaxed, and scaling its cell", "space_group": "R-3m", "cell": {"a": 5.289, "c": 11.843}, "sites": [["Mg", "6c", 0, 0, 0.3752], ["Fe", "9d", 0.5, 0, 0.5], ["Sb", "3a", 0, 0, 0]]}}, "notes_on_the_results": {"notes": ["DFT reaches this structure both by itself and after a learned potential has taken the relaxation's first steps. No distortion of lower symmetry was looked for, except any that an order of spins or orbitals brings, so the crystal may be unstable against one.", "The formation energy is relative to hcp Mg, ferromagnetic bcc Fe and rhombohedral Sb.", "The Mg₃Sb₂ in the mixture lies 21 meV per atom below its usual form, which is in space group P-3m1 (COD 1539534)."]}, "run_times": {"relaxation_and_ground_state": ["The learned potential PET-OMat, first guess at the structure, which DFT may not use (6 atoms): 7 s on 4 vCPUs (AMD EPYC).", "r²SCAN single point, 11 runs: from 8 s (6 atoms, 448 k-points, light settings) to 30 s (6 atoms, 8×8×8 k-mesh, spin-polarised, light settings) on 4 vCPUs (AMD EPYC), summing to 2.8 min.", "r²SCAN single point, 8 runs (12 atoms, spin-polarised): from 9 s (500 k-points) to 16 s (256 k-points, light settings) on 16 vCPUs (AMD EPYC), summing to 1.7 min.", "r²SCAN relaxation, 3 runs (spin-polarised): from 11 s (6 atoms, 432 k-points, 5 steps) to 21 s (6 atoms, 432 k-points, 8 steps) on 16 vCPUs (AMD EPYC), summing to 45 s.", "r²SCAN relaxation, 2 runs (6 atoms, spin-polarised): 14 s (196 k-points, 4 steps) and 16 s (175 k-points, 5 steps) on 4 vCPUs (AMD EPYC).", "r²SCAN single point with band energies (12 atoms, 500 k-points, bands at 150 k-points, spin-polarised): 23 s on 16 vCPUs (AMD EPYC).", "r²SCAN single point with density of states (12 atoms, 108 k-points, 864-point k-mesh for the density of states, spin-polarised): 12 s on 16 vCPUs (AMD EPYC).", "r²SCAN+SOC single point with density of states (12 atoms, 108 k-points, 864-point k-mesh for the density of states): 30 s on 16 vCPUs (AMD EPYC).", "Together these used 70 vCPU-minutes."]}}